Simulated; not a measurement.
{"formula": "Sc3PS2", "space_group": "P-3m1", "property": "relaxed structure and formation energy", "method": {"name": "r²SCAN", "program": "dft", "known_error": "On compounds other than oxides and halides in our tests, it missed measured formation enthalpies by 0.06 eV per atom and volumes by 1.6% on average. Its competing phases and elements may have used any of our builds. Put on one zero, their energies agreed within 0.13 meV per atom in nine of ten, but about one magnetic run in fifty ended in another state."}, "notes": ["A learned potential took the relaxation's first steps, and DFT finished it. No distortion of lower symmetry was looked for, except any that an order of spins or orbitals brings, so the crystal may be unstable against one.", "The hull is built from a list of measured and predicted phases of these elements, in the same method. Most of those were relaxed by a learned potential and then loosely by DFT, which in a few left the potential's cell as it was.", "In our tests the cohesive energies of 22 transition metals missed by 0.4 eV per atom on average, and a compound carries its elements' errors in proportion.", "The states at the Fermi level are averaged over about 0.1 eV.", "A label such as Sc1 counts that element's sites, in the structure's order.", "The formation energy is relative to hcp Sc (ferromagnetic in r²SCAN, unlike the real metal; the moments lower that metal by about 40 meV per Sc atom), black P (measured enthalpies usually start from red P or else from white P, which lies higher) and orthorhombic S₈."], "values": {"formation_energy_eV_per_atom": -2.011, "energy_above_hull_meV_per_atom": 14, "cohesive_energy_eV_per_atom": 5.57, "band_gap_eV": 0.0, "states_at_fermi_level_per_eV_per_atom": 0.44, "unenhanced_sommerfeld_coefficient_mJ_per_K2_per_mol_of_atoms": 1.04, "density_g_per_cm3": 3.52, "volume_Å3_per_atom": 18.08, "magnetic_order": "none", "dimensions_of_bonding": 3, "is_polar": false, "nearest_neighbours_Å": {"Sc–P": 2.6, "Sc–S": 2.61}, "neighbours": {"Sc1": "6 S at 2.61 Å [ScS₆ octahedron]", "Sc2": "3 P at 2.60 Å, 3 S at 2.66 Å and 12 Sc (3 at 3.64, 6 at 3.71 and 3 at 3.75 Å) [ScP₃S₃ octahedron]", "P": "6 Sc at 2.60 Å", "S": "6 Sc (3 at 2.61 and 3 at 2.66 Å)"}, "lowest_mixture_of_other_formulas": [{"formula": "Sc4PS3", "space_group": "Cmmm", "share_of_atoms": 0.667, "formation_energy_eV_per_atom": -2.048, "structure_is_from": "Alexandria"}, {"formula": "Sc2PS", "space_group": "R-3m", "share_of_atoms": 0.333, "formation_energy_eV_per_atom": -1.966, "structure_is_by_analogy": true}], "energy_above_that_mixture_meV_per_atom": 10}, "structure": {"cell": {"a": 3.711, "c": 9.098}, "sites": [["Sc", "1a", 0, 0, 0], ["Sc", "2d", "1/3", "2/3", 0.3386], ["P", "1b", 0, 0, 0.5], ["S", "2d", "1/3", "2/3", 0.8355]], "relaxed_in": "r²SCAN", "before_relaxation": {"source": "a calculated one from the Open Quantum Materials Database", "space_group": "P-3m1", "cell": {"a": 3.713, "c": 9.086}, "sites": [["Sc", "1a", 0, 0, 0], ["Sc", "2d", "1/3", "2/3", 0.3379], ["P", "1b", 0, 0, 0.5], ["S", "2d", "1/3", "2/3", 0.8359]]}}, "notes_on_the_results": {"notes": ["Through its 6 S, Sc1 shares edges with 12 Sc, and corners with 6 Sc (Sc–S–Sc 178°). Through its 3 P and 3 S, Sc2 shares edges with 12 Sc, and corners with 6 Sc (Sc–P/S–Sc 178 to 180°).", "The crystal lies 14 meV per atom above another structure of this formula, one from Alexandria in space group Immm. That structure has a formation energy of −2.025 eV per atom and 18.1 Å³ per atom, and is listed with 6 atoms in its primitive cell. On its own mesh of k-points, that structure's gap is zero in r²SCAN.", "No lower state came from starting with parallel or opposed spins."]}, "run_times": {"relaxation_and_ground_state": ["The learned potential PET-MAD, first guess at the structure, which DFT may not use (6 atoms): 12 s on 4 vCPUs (AMD EPYC).", "r²SCAN single point, 7 runs: from 7 s (6 atoms, 400 k-points, light settings) to 16 s (12 atoms, 200 k-points, spin-polarised, light settings) on 4 vCPUs (AMD EPYC), summing to 68 s.", "r²SCAN single point, 2 runs (12 atoms, 200 k-points, spin-polarised, light settings): 10 to 11 s each on 16 vCPUs (AMD EPYC).", "r²SCAN relaxation (6 atoms, 400 k-points, 5 steps): 17 s on 4 vCPUs (AMD EPYC).", "r²SCAN single point with band energies (6 atoms, 540 k-points, bands at 202 k-points): 14 s on 4 vCPUs (AMD EPYC).", "Together these used 13 vCPU-minutes."]}}